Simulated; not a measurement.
{"material": "amorphous Ga₀.₇Al₀.₃O₁.₅ on GaN", "family": "amorphous insulators on GaN and silicon carbide", "design": {"channel": "GaN", "host": "Ga", "guest": "Al", "share": 0.3, "nitrogen": 0}, "what": "one cell of amorphous Ga₀.₇Al₀.₃O₁.₅", "formula": "Al15Ga35O75", "method": "Quenched from the melt with the learned potential PET-MAD, which also gave the vibrations, and relaxed with its cell in r²SCAN (our DFT code). The gap with vibrations is from one snapshot, so its difference from the gap at rest is noisy. A gap is at Γ. It passes over one filled level for every 20 anions, and up to as many empty ones that are spread over fewer than ten atoms. The optical permittivity is from r²SCAN in VASP.", "check_against_measurements": {"summary": "Barriers for holes were compared with 18 photoemission values from three groups, mostly of simple oxides on GaN. A change of insulator within one group's values was 0.63 eV off, against 1.03 eV for predicting no change, but among the metal oxides alone it was hardly better than predicting no change. Barriers for electrons failed the same check (1.6 eV off, no better than no change), and oxynitrides, the interface's own dipole and the other properties are unchecked.", "properties": {"barrier for holes": {"bar": "missed, with an error in a change of 0.63 eV, where 0.5 was allowed and predicting no change gives 1.03", "least_change_taken_as_resolved": "0.65 eV"}}, "failed": {"barrier for electrons": "an error in a change of 1.63 eV, against a bar of 0.50 and 1.60 for predicting no change"}}, "known_limit": "Against 12 measured cases on GaN and SiC, ten of this method's conduction edges were within about 0.8 eV, as often high as low. MgO's was about 3 eV too low, and that of an oxide of Al and Ti 1.5 eV too high. So a change in the barrier for electrons between insulators was no better than predicting none.", "caveats": ["By our own rule, a cell is partly crystallised if its cations' strongest Bragg peak is over half a perfect crystal's. Glassy ones have 0.15 to 0.4 of it, and some lie between.", "The hybrid's gaps of these glasses can miss those of real films by about 2 eV either way. Silica's is 9.9 eV against a measured 8.9 (Afanas'ev and Stesmans, 2000), and MgO's barriers on GaN are 2.3 eV for holes and 0.1 for electrons, against a measured 1.2 and 2.8 (Supardan and colleagues, 2019)."], "quench_ps": 14.1, "partly_crystallised": false, "density_g_cm3": 3.903, "optical_permittivity_zz": 2.836, "gap_ev": {"r2scan": 3.125, "hse06": 4.261, "dielectric_dependent_pbe0": 6.028, "dielectric_dependent_pbe0_with_vibrations": 5.735}, "cations": {"Al": {"anions_around": 4.333, "median_bond_angstrom": 1.789}, "Ga": {"anions_around": 4.314, "median_bond_angstrom": 1.87}}, "largest_force_left_ev_angstrom": 0.02, "structure_from_learned_potential": {"lattice_angstrom": [[11.967, 0.0, 0.0], [0.0, 11.967, 0.0], [0.0, 0.0, 11.967]], "sites_fractional": [["O", 0.7132, 0.6034, 0.8574], ["O", 0.2457, 0.6382, 0.4089], ["O", 0.5749, 0.6717, 0.568], ["O", 0.3196, 0.8682, 0.2927], ["Ga", 0.0141, 0.1048, 0.708], ["Ga", 0.6438, 0.954, 0.9661], ["Al", 0.1978, 0.7148, 0.5284], ["Ga", 0.7193, 0.0557, 0.4544], ["O", 0.3005, 0.3077, 0.6808], ["O", 0.9495, 0.7872, 0.3213], ["Ga", 0.4066, 0.6876, 0.0518], ["Ga", 0.1772, 0.2874, 0.7697], ["Ga", 0.2365, 0.8181, 0.9559], ["O", 0.6562, 0.1291, 0.3299], ["O", 0.9055, 0.3815, 0.5519], ["O", 0.2801, 0.6667, 0.9662], ["O", 0.2889, 0.429, 0.2939], ["Al", 0.7959, 0.5397, 0.7622], ["Ga", 0.1673, 0.3382, 0.0525], ["Al", 0.7848, 0.2154, 0.2807], ["O", 0.7655, 0.3947, 0.7443], ["Ga", 0.9686, 0.4941, 0.0563], ["Ga", 0.4679, 0.0188, 0.5809], ["Al", 0.8443, 0.814, 0.4231], ["O", 0.0595, 0.0137, 0.3301], ["Al", 0.3413, 0.4894, 0.1778], ["Ga", 0.6398, 0.3086, 0.7929], ["Ga", 0.5229, 0.2229, 0.4042], ["O", 0.4416, 0.3486, 0.4862], ["O", 0.6776, 0.4882, 0.5052], ["O", 0.529, 0.8945, 0.6917], ["O", 0.3721, 0.6349, 0.1952], ["O", 0.6465, 0.2859, 0.4859], ["Ga", 0.4766, 0.7758, 0.5936], ["O", 0.7939, 0.6817, 0.433], ["Ga", 0.943, 0.7026, 0.6209], ["O", 0.0428, 0.2762, 0.3971], ["O", 0.4408, 0.0967, 0.4455], ["Al", 0.4459, 0.1404, 0.9108], ["Ga", 0.5881, 0.1111, 0.1764], ["O", 0.7489, 0.9175, 0.4172], ["O", 0.0341, 0.5053, 0.3326], ["O", 0.4723, 0.9994, 0.2207], ["Ga", 0.2556, 0.0202, 0.7693], ["Ga", 0.5097, 0.455, 0.9803], ["Ga", 0.9927, 0.1244, 0.4049], ["Ga", 0.3465, 0.9432, 0.1547], ["O", 0.4806, 0.2595, 0.8368], ["Ga", 0.5885, 0.6749, 0.8769], ["O", 0.149, 0.1366, 0.769], ["O", 0.459, 0.7009, 0.7888], ["O", 0.6255, 0.0601, 0.587], ["O", 0.097, 0.8606, 0.938], ["O", 0.08, 0.6485, 0.583], ["O", 0.8787, 0.3701, 0.0181], ["O", 0.8416, 0.1502, 0.4144], ["O", 0.132, 0.7421, 0.2337], ["O", 0.491, 0.1642, 0.0492], ["Ga", 0.0633, 0.9234, 0.5603], ["O", 0.5301, 0.6084, 0.0092], ["Ga", 0.9481, 0.2254, 0.0613], ["Ga", 0.4143, 0.3788, 0.7599], ["Ga", 0.0833, 0.8679, 0.3181], ["O", 0.3705, 0.8365, 0.0483], ["O", 0.808, 0.6294, 0.6444], ["O", 0.8291, 0.3597, 0.3228], ["O", 0.0261, 0.0741, 0.5551], ["Al", 0.5676, 0.399, 0.5487], ["O", 0.9134, 0.5985, 0.1466], ["O", 0.4546, 0.8881, 0.4895], ["O", 0.3651, 0.0647, 0.6775], ["O", 0.6365, 0.3729, 0.9433], ["O", 0.1534, 0.8437, 0.4648], ["O", 0.9241, 0.214, 0.2132], ["Ga", 0.0504, 0.6036, 0.8112], ["O", 0.1853, 0.3707, 0.8966], ["O", 0.9057, 0.2024, 0.7553], ["O", 0.9439, 0.0023, 0.8046], ["Ga", 0.7784, 0.3771, 0.4649], ["Al", 0.8263, 0.1018, 0.8432], ["O", 0.5729, 0.8198, 0.9292], ["O", 0.4553, 0.4139, 0.1185], ["Al", 0.7063, 0.6307, 0.5317], ["O", 0.7382, 0.9722, 0.8437], ["O", 0.983, 0.7398, 0.7724], ["O", 0.0488, 0.383, 0.1458], ["O", 0.9411, 0.5022, 0.7728], ["Ga", 0.3383, 0.6224, 0.7247], ["Ga", 0.9122, 0.3518, 0.7121], ["Al", 0.2287, 0.5237, 0.9292], ["O", 0.219, 0.9972, 0.1041], ["Ga", 0.4304, 0.9635, 0.3621], ["Al", 0.3194, 0.3923, 0.5595], ["Al", 0.0515, 0.3549, 0.5247], ["Al", 0.2124, 0.1173, 0.028], ["O", 0.6976, 0.2401, 0.1595], ["O", 0.2461, 0.4742, 0.0699], ["O", 0.3091, 0.8848, 0.8337], ["Ga", 0.6323, 0.0276, 0.7408], ["Al", 0.9778, 0.3529, 0.2791], ["O", 0.2702, 0.2347, 0.1051], ["O", 0.3916, 0.4754, 0.8795], ["Ga", 0.9927, 0.6487, 0.2609], ["O", 0.6692, 0.0049, 0.0996], ["O", 0.2029, 0.5778, 0.7866], ["O", 0.6936, 0.1662, 0.7901], ["O", 0.9297, 0.841, 0.5505], ["O", 0.1851, 0.4186, 0.5045], ["Al", 0.0279, 0.8784, 0.8138], ["Ga", 0.4148, 0.265, 0.1371], ["O", 0.0715, 0.5562, 0.9575], ["O", 0.0654, 0.3224, 0.6682], ["O", 0.8293, 0.1669, 0.9775], ["Ga", 0.7409, 0.2961, 0.0264], ["O", 0.5554, 0.3915, 0.6929], ["O", 0.0869, 0.1944, 0.0108], ["Ga", 0.1833, 0.4982, 0.3718], ["Ga", 0.2771, 0.7213, 0.2826], ["Ga", 0.4603, 0.8677, 0.8281], ["O", 0.3028, 0.1044, 0.9111], ["O", 0.3206, 0.7314, 0.6128], ["O", 0.5228, 0.0204, 0.8681], ["O", 0.123, 0.9241, 0.7036], ["O", 0.3777, 0.5011, 0.6402], ["O", 0.4862, 0.2249, 0.259]]}, "structure_after_r2scan": {"lattice_angstrom": [[11.876, -0.121, 0.145], [-0.121, 11.87, -0.232], [0.145, -0.232, 12.216]], "sites_fractional": [["O", 0.7048, 0.5976, 0.8528], ["O", 0.2521, 0.6407, 0.4085], ["O", 0.575, 0.6715, 0.5647], ["O", 0.3135, 0.8731, 0.293], ["Ga", 0.0152, 0.1054, 0.709], ["Ga", 0.6417, 0.9573, 0.9582], ["Al", 0.2013, 0.718, 0.5279], ["Ga", 0.7174, 0.0599, 0.4512], ["O", 0.3007, 0.3072, 0.6776], ["O", 0.9542, 0.786, 0.3345], ["Ga", 0.4026, 0.6946, 0.049], ["Ga", 0.1747, 0.2904, 0.7658], ["Ga", 0.2369, 0.8225, 0.9525], ["O", 0.658, 0.1247, 0.3243], ["O", 0.9079, 0.3785, 0.5532], ["O", 0.276, 0.6708, 0.966], ["O", 0.2898, 0.4313, 0.2847], ["Al", 0.7939, 0.5382, 0.7588], ["Ga", 0.1673, 0.3387, 0.0479], ["Al", 0.7859, 0.2139, 0.2778], ["O", 0.7636, 0.3916, 0.7402], ["Ga", 0.9703, 0.4944, 0.0632], ["Ga", 0.4675, 0.0223, 0.5767], ["Al", 0.8461, 0.8121, 0.4341], ["O", 0.0673, 0.0147, 0.335], ["Al", 0.3404, 0.4932, 0.171], ["Ga", 0.6382, 0.3066, 0.7949], ["Ga", 0.5212, 0.2235, 0.4001], ["O", 0.4434, 0.3482, 0.4856], ["O", 0.682, 0.4825, 0.5143], ["O", 0.5291, 0.8939, 0.687], ["O", 0.3719, 0.6405, 0.1892], ["O", 0.6469, 0.2795, 0.4841], ["Ga", 0.4778, 0.7779, 0.5844], ["O", 0.7946, 0.6778, 0.437], ["Ga", 0.947, 0.7008, 0.6269], ["O", 0.0448, 0.2759, 0.3957], ["O", 0.4398, 0.0971, 0.4454], ["Al", 0.4432, 0.1391, 0.9146], ["Ga", 0.5873, 0.111, 0.1734], ["O", 0.7562, 0.9195, 0.4262], ["O", 0.0377, 0.5027, 0.3368], ["O", 0.4726, 0.9993, 0.2222], ["Ga", 0.2561, 0.019, 0.7707], ["Ga", 0.5078, 0.4541, 0.9784], ["Ga", 0.9937, 0.1228, 0.4099], ["Ga", 0.3424, 0.9488, 0.1578], ["O", 0.4755, 0.2598, 0.8433], ["Ga", 0.5822, 0.673, 0.8752], ["O", 0.151, 0.1383, 0.7672], ["O", 0.4561, 0.6989, 0.789], ["O", 0.6244, 0.0622, 0.5845], ["O", 0.1001, 0.8741, 0.9347], ["O", 0.0832, 0.6487, 0.5803], ["O", 0.8782, 0.3699, 0.0232], ["O", 0.8424, 0.153, 0.4118], ["O", 0.1337, 0.7373, 0.2399], ["O", 0.4883, 0.1617, 0.0508], ["Ga", 0.0635, 0.9235, 0.5642], ["O", 0.5246, 0.611, 0.006], ["Ga", 0.9441, 0.2245, 0.0598], ["Ga", 0.4128, 0.3747, 0.7621], ["Ga", 0.0895, 0.8675, 0.3255], ["O", 0.3669, 0.8443, 0.0467], ["O", 0.8082, 0.6291, 0.6468], ["O", 0.8316, 0.3589, 0.3253], ["O", 0.0226, 0.0733, 0.5575], ["Al", 0.5694, 0.3928, 0.5529], ["O", 0.9146, 0.5967, 0.1584], ["O", 0.4569, 0.8878, 0.4836], ["O", 0.3668, 0.0636, 0.6784], ["O", 0.6376, 0.3715, 0.9448], ["O", 0.1577, 0.8461, 0.4686], ["O", 0.9247, 0.212, 0.2093], ["Ga", 0.0485, 0.6044, 0.8187], ["O", 0.1819, 0.3715, 0.8946], ["O", 0.9067, 0.2039, 0.7576], ["O", 0.9441, 0.004, 0.8047], ["Ga", 0.7825, 0.3713, 0.4671], ["Al", 0.8239, 0.1022, 0.8402], ["O", 0.5698, 0.821, 0.9232], ["O", 0.4554, 0.4149, 0.1152], ["Al", 0.7083, 0.6277, 0.5362], ["O", 0.7353, 0.9714, 0.8345], ["O", 0.9856, 0.7397, 0.7764], ["O", 0.0498, 0.3841, 0.1461], ["O", 0.9397, 0.5037, 0.7704], ["Ga", 0.3357, 0.6252, 0.7208], ["Ga", 0.9124, 0.3506, 0.7098], ["Al", 0.2287, 0.5251, 0.9276], ["O", 0.2154, 0.0037, 0.114], ["Ga", 0.4295, 0.9628, 0.3608], ["Al", 0.3218, 0.393, 0.5616], ["Al", 0.0546, 0.3547, 0.5238], ["Al", 0.2087, 0.1154, 0.0309], ["O", 0.6985, 0.2406, 0.1604], ["O", 0.2463, 0.4783, 0.065], ["O", 0.3086, 0.8815, 0.8283], ["Ga", 0.6298, 0.025, 0.7353], ["Al", 0.9815, 0.3511, 0.2797], ["O", 0.2694, 0.2389, 0.1011], ["O", 0.3908, 0.4745, 0.8801], ["Ga", 0.9942, 0.6458, 0.2715], ["O", 0.6668, 0.0049, 0.0919], ["O", 0.2017, 0.5778, 0.7884], ["O", 0.6927, 0.1648, 0.7873], ["O", 0.9295, 0.8379, 0.5599], ["O", 0.1908, 0.4188, 0.5022], ["Al", 0.029, 0.8823, 0.8146], ["Ga", 0.414, 0.2663, 0.141], ["O", 0.0681, 0.5568, 0.9594], ["O", 0.0675, 0.3222, 0.6636], ["O", 0.8246, 0.1665, 0.9744], ["Ga", 0.7376, 0.2962, 0.0281], ["O", 0.5538, 0.3798, 0.6932], ["O", 0.0849, 0.192, 0.0093], ["Ga", 0.1885, 0.4972, 0.3732], ["Ga", 0.2791, 0.7214, 0.2839], ["Ga", 0.4605, 0.8646, 0.8222], ["O", 0.299, 0.098, 0.9136], ["O", 0.3228, 0.7323, 0.6114], ["O", 0.5212, 0.0205, 0.8659], ["O", 0.1244, 0.9242, 0.7032], ["O", 0.3825, 0.5016, 0.6421], ["O", 0.4856, 0.2268, 0.2585]]}, "run_times": ["r²SCAN and HSE06 on the channel's crystal in our DFT code (4 atoms): 11 s on 16 vCPUs (Intel Xeon).", "melt, quench and vibrations of the glass with PET-MAD, 6 runs (125 atoms): 1,262 to 3,240 s each on 4 vCPUs (AMD EPYC, Intel Xeon).", "r²SCAN relaxation of the glass in our DFT code, 6 runs (125 atoms): 113 to 561 s each on 16 vCPUs (AMD EPYC, Intel Xeon).", "levels of the glass in our DFT code, once with HSE06 and twice with dielectric-dependent PBE0, 6 runs (125 atoms): 274 to 1,217 s each on 16 vCPUs (AMD EPYC, Intel Xeon).", "melt and quench of the insulator on the channel with PET-MAD, 10 runs (302 atoms): 738 to 2,242 s each on 16 vCPUs (AMD EPYC, Intel Xeon).", "r²SCAN relaxation of the stack in our DFT code, 10 runs (392 atoms): 345 to 750 s each on 16 vCPUs (AMD EPYC, Intel Xeon)."]}